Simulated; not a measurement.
{"formula": "RuB2", "space_group": "Pmmn", "property": "surface energy and work function", "of": {"face": "(0 1 0)", "termination": "half a plane of Ru, with B at 0.91 Å beneath it as cut"}, "method": {"name": "r²SCAN on a slab", "program": "dft", "known_error": "In our r²SCAN tests, work functions were 0.2 eV too low on average and up to 0.7 (37 faces of 16 crystals), and five elements' mean surface energies within 21% of measurement; compounds' are untested."}, "notes": ["The surface stress is rough: in our test on one face of a metal, it went from 0.8 to 1.9 N/m with the mesh and the thickness.", "The cut leaves half of one plane on each side, and a face that ends in a whole plane can have very different values.", "The cut breaks 34.5 Ru–B (2.16 to 2.27 Å), 25.9 Ru–Ru (2.87 to 3.00 Å) and 8.6 B–B (1.82 Å) bonds per nm², for the two new faces together.", "The slab is bare and stoichiometric. A learned potential (PET-OMat) chose its cut and starting positions, from which r²SCAN relaxed it. A reconstruction may have been missed, and no other thickness was tried."], "caution": "The crystal's structure or ground state is in some doubt; see the notes after the results.", "values": {"surface_energy_J_per_m2": 3.5, "work_function_eV": 3.87, "tensile_surface_stress_averaged_over_directions_N_per_m": 1.3, "outer_atoms_move_out_from_slab_middle_A": {"Ru": -0.3}}, "structure": {"origin_choice": 2, "cell": {"a": 2.867, "b": 4.644, "c": 4.038}, "sites": [["Ru", "2a", 0.25, 0.25, 0.1532], ["B", "4e", 0.25, 0.054, 0.6374]], "relaxed_in": "r²SCAN", "starting_structure": "a measured one from the Crystallography Open Database", "slab": {"atoms": 36, "thickness_A": 13.9, "surface_cell": {"a": 4.95, "b": 4.95, "gamma": 70.8}}}, "ground_state": {"method": "r²SCAN", "program": "dft", "energy_above_hull_meV_per_atom": 0, "magnetic_order": "none"}, "notes_on_the_results": {"notes": ["Another cut of this face gives 3.4 J/m², as the mean of its two sides.", "The remaining notes are on the crystal's structure and ground state.", "Learned potentials relaxed some other structures of this formula and put them higher, and DFT didn't calculate them, so one may still be lower."]}, "run_times": {"this_property": ["The learned potential PET-OMat, first guess at the structure, which DFT may not use (6 atoms): 11 s on 4 vCPUs (AMD EPYC).", "The learned potential PET-OMat, screening and relaxations of candidate slabs, 3 runs (at most 112 atoms): from 40 s (1 face) to 2.9 min (12 faces) on 16 vCPUs (AMD EPYC), summing to 4.3 min.", "r²SCAN relaxation in a fixed cell, 4 runs (cell with vacuum): from 61 s (24 atoms, 104 k-points, 4 steps) to 3.8 min (36 atoms, 64 k-points, 6 steps) on 16 vCPUs (AMD EPYC), summing to 7.8 min.", "r²SCAN single point, 6 runs: from 9 s (6 atoms, 3,876 k-points) to 63 s (36 atoms, 121 k-points, cell with vacuum) on 16 vCPUs (AMD EPYC), summing to 3.0 min.", "r²SCAN single point, 2 runs (6 atoms): 21 s (3,724 k-points) and 35 s (3,780 k-points) on 4 vCPUs (Intel Xeon).", "Together these used 4.1 vCPU-hours.", "These runs were for 4 cuts of its faces together."]}}